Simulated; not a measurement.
{"material": "amorphous SiO₂/largely crystalline HfO₂ with an oxide layer of 50% In and 50% Mo", "family": "dipole layers between amorphous silica and largely crystalline hafnia", "design": {"dopant": "Mo", "codopant": "In", "share": 50}, "added_cations_1e14_per_cm2": {"In": 3.63, "Mo": 3.63}, "method": "Learned potentials made this structure. NEP89 quenched the two films, and PET-MAD relaxed them, and then, with every mass set to 25 u, melted the middle of the stack at 5000 K, held it at 3200 K for 4.5 ps, cooled it to 1400 K in 9 ps and then to 100 K, and relaxed it. r²SCAN at 500 eV (PAW, Γ point, dipole correction) then relaxed it for up to 12 steps, towards 0.12 eV/Å. Atoms tagged 0 stayed where the potentials put them, and those tagged 2 moved as one body. The undoped stacks' and crystalline oxides' values were calculated beforehand in the DFT code, with the same PAW files. A threshold shift is the vacuum step of a blank, which is the same stack with a layer of HfO₂, less this stack's.", "check_against_measurements": "This method missed its check: for six elements, differences between mean shifts were 0.32 V off, where 0.25 was allowed and predicting no change gives 0.44. That supports a large change's direction, and not its size. The other quantities are unchecked. No measured shift was compared for In. No measured shift was compared for Mo.", "limits": "There is no silicon channel, gate metal or fixed charge, and the layer was put at the interface by hand. The potentials have no explicit long-range electrostatics. PET-MAD's energies favour large dipoles more than r²SCAN's do, so it probably exaggerates differences between layers. The slab's free faces can set its gap. The melt's height is fixed by an assumed volume for each oxide, which the added thickness mostly repeats.", "note": "This is one small glass. Its step scatters from glass to glass by 0.6 to 1.2 V, depending on the layer, so only the mean of many is a prediction. A state's shares are as the DFT code divides it among the atoms, and another division would give other shares.", "zero_of_the_shifts": "The blank only adds HfO₂ to HfO₂, which should shift nothing, yet its vacuum step lies 0.26 ± 0.05 V from that of the stack with no layer, for an unknown cause. So the zero of these shifts is unsure by about that much, and those from the blank were mostly more negative than the measured ones. This layer's mean shift is negative from the blank and positive from the stack with no layer, so the calculation doesn't show which way it moves a threshold.", "threshold_shift_of_all_cells_V": {"mean": -0.236, "standard_error": 0.079, "cells": 126, "mean_from_the_stack_with_no_layer": 0.022}, "r2SCAN": {"vacuum_step_hafnia_less_silica_eV": -1.092, "slab_gap_eV": 2.778, "highest_filled_state_shares": {"O": 0.95, "Si": 0.0, "Hf": 0.05, "In": 0.0, "Mo": 0.0}, "lowest_empty_state_shares": {"O": 0.38, "Si": 0.0, "Hf": 0.01, "In": 0.11, "Mo": 0.5}, "threshold_shift_V": -0.766, "largest_force_left_eV_per_angstrom": 0.112, "dopants": {"In": {"effective_coordination_number": 4.97, "oxygen_bond_angstrom": 2.139, "share_of_its_oxygens_on_Si": 0.18, "share_of_its_oxygens_on_Hf": 0.29}, "Mo": {"effective_coordination_number": 3.92, "oxygen_bond_angstrom": 1.779, "share_of_its_oxygens_on_Si": 0.0, "share_of_its_oxygens_on_Hf": 0.31}}, "Si_O_Si_bridges": 47, "oxygens_on_one_Si": 2, "O_O_bonds": 0}, "structure_from_the_learned_potentials": {"cell_angstrom": [10.5, 10.5, 30.0], "elements": "O O Si O Si O O O O O Si Si O O O O O O O Si O O Si O O O O O Si O O O O Si O Si O Si O O Si O O O Si O O O Si O Si Si Si Si Si O O O O O O O O O Si Si Si Si O Si O Si Hf O O O Hf Hf O O O O O O Hf Hf O O O O O O O O O O O O O O O Hf Hf O O Hf Hf O O Hf Hf O O O Hf O O Hf Hf Hf O Hf O O O O O Hf O O Hf Hf O Hf O O O O Hf Hf O O Hf Hf O O O O O In O Mo O In Mo In Mo O Mo O O O O O O O O In O O", "tags": "00010011011110000011101100110101000001010110010010111111110011111000000011221221212122212111122122222211211112222122112211212112221121111212111211111111111111111111111111", "positions_angstrom": [[3.497, 2.172, 6.227], [4.709, 10.22, 8.554], [0.591, 2.062, 8.589], [7.48, 2.576, 9.226], [2.102, 1.363, 6.237], [1.678, 7.81, 5.129], [0.683, 2.127, 10.197], [3.284, 3.683, 11.226], [9.574, 1.588, 8.245], [8.639, 0.417, 10.398], [7.015, 4.034, 9.666], [9.546, 5.193, 11.273], [5.784, 3.903, 10.678], [1.025, 2.388, 5.571], [9.637, 4.157, 6.32], [4.038, 8.484, 5.781], [7.383, 0.137, 8.196], [5.687, 0.768, 6.387], [4.796, 8.414, 10.614], [4.553, 4.679, 11.37], [10.369, 5.96, 10.099], [10.448, 8.305, 8.862], [4.649, 1.008, 9.517], [8.21, 4.656, 10.537], [1.365, 6.654, 7.509], [8.922, 6.267, 7.94], [8.311, 7.675, 10.16], [2.346, 7.797, 9.777], [2.509, 8.99, 5.887], [8.864, 9.198, 12.323], [2.26, 10.498, 5.362], [3.337, 1.151, 10.456], [4.19, 7.248, 8.157], [8.236, 1.189, 9.064], [9.948, 6.637, 5.594], [6.011, 10.142, 7.528], [7.526, 5.428, 5.9], [3.909, 7.364, 9.755], [5.747, 3.474, 6.301], [5.293, 9.877, 12.726], [4.978, 2.168, 6.841], [9.089, 6.414, 12.271], [10.336, 3.924, 11.945], [4.911, 2.234, 8.484], [9.001, 5.64, 6.448], [6.724, 7.671, 12.294], [5.216, 6.1, 6.261], [1.629, 1.094, 7.785], [0.398, 2.387, 11.774], [0.963, 3.523, 7.948], [5.23, 8.348, 12.187], [9.491, 7.048, 9.229], [5.818, 0.782, 12.202], [3.23, 2.165, 11.724], [8.266, 7.751, 11.796], [4.176, 5.959, 10.49], [4.897, 4.826, 12.94], [1.829, 2.056, 12.507], [6.573, 4.87, 8.354], [2.074, 9.091, 7.439], [3.338, 2.046, 15.129], [5.862, 0.886, 10.591], [9.916, 1.277, 12.433], [4.628, 1.888, 12.654], [8.72, 0.288, 11.986], [6.244, 4.941, 6.747], [4.938, 7.596, 6.789], [1.471, 7.997, 8.435], [6.199, 8.6, 7.061], [1.042, 6.544, 5.91], [1.518, 5.007, 5.627], [0.704, 3.779, 6.346], [9.812, 8.992, 20.732], [9.842, 5.1, 19.247], [6.322, 6.51, 23.056], [9.822, 3.987, 22.866], [6.343, 8.973, 20.69], [8.072, 5.395, 23.348], [8.068, 9.274, 24.802], [2.744, 7.477, 19.285], [6.322, 3.986, 22.864], [8.11, 5.097, 21.213], [2.821, 6.51, 23.058], [1.003, 2.57, 20.968], [4.571, 5.396, 23.348], [1.07, 0.148, 23.334], [8.075, 6.835, 24.868], [4.516, 2.622, 21.022], [9.821, 1.267, 23.048], [2.668, 9.88, 15.612], [7.684, 9.931, 15.828], [4.163, 6.196, 17.441], [4.497, 5.129, 21.178], [4.569, 9.275, 24.806], [4.572, 6.834, 24.871], [1.089, 5.122, 21.215], [6.319, 9.238, 22.852], [4.57, 4.021, 24.817], [9.822, 6.513, 23.046], [4.569, 1.579, 24.863], [9.822, 9.241, 22.85], [6.322, 7.985, 24.439], [4.556, 6.367, 19.535], [6.258, 2.09, 19.379], [2.821, 9.236, 22.852], [8.111, 1.116, 19.468], [9.823, 3.741, 20.731], [2.714, 10.274, 19.262], [8.15, 2.589, 20.891], [1.07, 5.395, 23.347], [9.822, 7.983, 24.433], [1.072, 4.021, 24.819], [1.071, 1.579, 24.865], [4.594, 7.862, 20.963], [2.821, 7.984, 24.439], [2.82, 1.262, 23.047], [6.305, 7.28, 15.791], [6.311, 3.66, 20.744], [9.821, 2.729, 24.446], [6.321, 2.728, 24.444], [4.193, 7.573, 13.104], [1.078, 1.08, 19.518], [8.07, 4.021, 24.82], [9.824, 10.384, 19.251], [2.82, 3.986, 22.863], [8.71, 4.265, 16.595], [1.331, 1.358, 17.236], [4.57, 0.146, 23.332], [1.066, 6.834, 24.868], [6.321, 1.262, 23.05], [8.108, 6.331, 19.518], [2.793, 3.691, 20.769], [8.071, 1.579, 24.867], [2.802, 8.933, 20.739], [1.044, 10.364, 21.201], [1.049, 7.844, 21.112], [3.577, 4.914, 15.24], [1.07, 9.274, 24.805], [1.024, 6.427, 19.663], [8.071, 0.149, 23.333], [9.441, 1.818, 15.335], [8.035, 7.828, 20.918], [4.454, 1.17, 19.481], [2.821, 2.728, 24.442], [4.214, 3.345, 17.379], [2.749, 4.981, 19.156], [6.372, 4.814, 15.154], [1.418, 4.389, 16.928], [6.389, 1.929, 14.97], [4.923, 3.329, 14.482], [9.897, 7.58, 19.249], [2.932, 0.854, 16.387], [8.108, 6.794, 17.465], [4.944, 6.407, 14.538], [7.82, 1.202, 15.758], [10.348, 3.008, 16.982], [3.223, 4.694, 17.066], [9.896, 2.4, 18.96], [7.823, 5.697, 15.966], [6.74, 10.022, 18.905], [8.845, 6.329, 14.807], [4.675, 10.384, 21.059], [4.399, 0.631, 17.4], [2.78, 2.271, 19.283], [7.365, 0.935, 12.677], [6.34, 5.065, 19.312], [6.221, 7.565, 19.089], [6.801, 8.597, 17.285], [8.018, 10.378, 21.17], [7.796, 1.634, 17.431]]}, "structure_after_r2SCAN": {"cell_angstrom": [10.5, 10.5, 30.0], "elements": "O O Si O Si O O O O O Si Si O O O O O O O Si O O Si O O O O O Si O O O O Si O Si O Si O O Si O O O Si O O O Si O Si Si Si Si Si O O O O O O O O O Si Si Si Si O Si O Si Hf O O O Hf Hf O O O O O O Hf Hf O O O O O O O O O O O O O O O Hf Hf O O Hf Hf O O Hf Hf O O O Hf O O Hf Hf Hf O Hf O O O O O Hf O O Hf Hf O Hf O O O O Hf Hf O O Hf Hf O O O O O In O Mo O In Mo In Mo O Mo O O O O O O O O In O O", "tags": "00010011011110000011101100110101000001010110010010111111110011111000000011221221212122212111122122222211211112222122112211212112221121111212111211111111111111111111111111", "positions_angstrom": [[3.497, 2.172, 6.227], [4.709, 10.22, 8.554], [0.591, 2.062, 8.589], [7.474, 2.577, 9.267], [2.102, 1.363, 6.237], [1.678, 7.81, 5.129], [0.656, 2.134, 10.199], [3.266, 3.651, 11.125], [9.574, 1.588, 8.245], [8.612, 0.425, 10.412], [7.0, 4.044, 9.686], [9.526, 5.216, 11.289], [5.793, 3.968, 10.739], [1.025, 2.388, 5.571], [9.637, 4.157, 6.32], [4.038, 8.484, 5.781], [7.383, 0.137, 8.196], [5.687, 0.768, 6.387], [4.794, 8.424, 10.608], [4.492, 4.68, 11.378], [10.36, 5.985, 10.123], [10.448, 8.305, 8.862], [4.628, 1.007, 9.514], [8.208, 4.688, 10.523], [1.365, 6.654, 7.509], [8.922, 6.267, 7.94], [8.306, 7.681, 10.177], [2.346, 7.81, 9.775], [2.509, 8.99, 5.887], [8.797, 9.224, 12.343], [2.26, 10.498, 5.362], [3.293, 1.126, 10.428], [4.19, 7.248, 8.157], [8.236, 1.189, 9.064], [9.948, 6.637, 5.594], [6.011, 10.142, 7.528], [7.526, 5.428, 5.9], [3.905, 7.373, 9.756], [5.747, 3.474, 6.301], [5.292, 9.884, 12.728], [4.978, 2.168, 6.841], [9.065, 6.426, 12.304], [10.309, 3.938, 11.95], [4.911, 2.234, 8.484], [9.001, 5.64, 6.448], [6.689, 7.656, 12.288], [5.216, 6.1, 6.261], [1.629, 1.094, 7.785], [0.361, 2.4, 11.774], [0.963, 3.523, 7.948], [5.211, 8.358, 12.185], [9.481, 7.056, 9.235], [5.769, 0.811, 12.217], [3.188, 2.154, 11.686], [8.237, 7.76, 11.815], [4.139, 5.972, 10.505], [4.687, 4.824, 12.981], [1.799, 2.087, 12.494], [6.573, 4.87, 8.354], [2.074, 9.091, 7.439], [3.105, 2.119, 15.217], [5.818, 0.909, 10.607], [9.876, 1.299, 12.448], [4.547, 1.882, 12.658], [8.667, 0.318, 12.005], [6.244, 4.941, 6.747], [4.938, 7.596, 6.789], [1.471, 7.997, 8.435], [6.199, 8.6, 7.061], [1.042, 6.544, 5.91], [1.518, 5.007, 5.627], [0.704, 3.779, 6.346], [9.409, 9.088, 20.93], [9.442, 5.189, 19.423], [5.916, 6.599, 23.255], [9.416, 4.076, 23.065], [5.943, 9.072, 20.891], [7.666, 5.483, 23.547], [7.662, 9.362, 25.001], [2.349, 7.591, 19.477], [5.916, 4.074, 23.063], [7.714, 5.194, 21.396], [2.416, 6.598, 23.256], [0.594, 2.663, 21.168], [4.166, 5.484, 23.547], [0.664, 0.236, 23.533], [7.669, 6.924, 25.067], [4.114, 2.721, 21.224], [9.415, 1.355, 23.247], [2.3, 10.035, 15.807], [7.36, 10.027, 16.065], [3.784, 6.301, 17.623], [4.091, 5.223, 21.367], [4.163, 9.363, 25.004], [4.166, 6.923, 25.07], [0.683, 5.223, 21.401], [5.913, 9.327, 23.051], [4.164, 4.11, 25.016], [9.416, 6.601, 23.245], [4.164, 1.668, 25.061], [9.416, 9.33, 23.049], [5.917, 8.073, 24.637], [4.148, 6.464, 19.73], [5.855, 2.19, 19.583], [2.416, 9.324, 23.05], [7.708, 1.214, 19.653], [9.425, 3.842, 20.927], [2.323, 10.386, 19.471], [7.762, 2.682, 21.071], [0.665, 5.484, 23.546], [9.416, 8.071, 24.632], [0.666, 4.11, 25.018], [0.665, 1.667, 25.064], [4.2, 7.947, 21.159], [2.416, 8.073, 24.638], [2.415, 1.35, 23.245], [5.914, 7.366, 15.947], [5.912, 3.756, 20.942], [9.416, 2.817, 24.645], [5.915, 2.816, 24.643], [4.129, 7.615, 13.076], [0.688, 1.183, 19.724], [7.664, 4.109, 25.019], [9.432, 10.489, 19.453], [2.414, 4.074, 23.062], [8.394, 4.413, 16.709], [1.019, 1.55, 17.382], [4.164, 0.234, 23.531], [0.661, 6.922, 25.067], [5.915, 1.351, 23.249], [7.711, 6.43, 19.709], [2.391, 3.804, 20.958], [7.665, 1.668, 25.065], [2.406, 9.03, 20.938], [0.644, 10.458, 21.393], [0.65, 7.939, 21.296], [3.282, 5.003, 15.339], [0.664, 9.362, 25.003], [0.632, 6.527, 19.846], [7.665, 0.237, 23.532], [9.147, 1.885, 15.586], [7.622, 7.916, 21.108], [4.05, 1.282, 19.7], [2.415, 2.816, 24.641], [3.714, 3.444, 17.534], [2.349, 5.086, 19.334], [6.047, 4.892, 15.296], [1.023, 4.631, 17.055], [6.18, 2.022, 15.025], [4.655, 3.382, 14.563], [9.489, 7.678, 19.45], [2.605, 1.017, 16.541], [7.716, 6.886, 17.632], [4.664, 6.449, 14.598], [7.516, 1.294, 15.965], [10.016, 3.176, 17.192], [2.837, 4.851, 17.156], [9.519, 2.503, 19.129], [7.468, 5.825, 16.103], [6.373, 10.114, 19.093], [8.429, 6.507, 14.915], [4.277, 10.475, 21.258], [4.017, 0.749, 17.606], [2.38, 2.386, 19.49], [7.318, 0.985, 12.684], [5.942, 5.16, 19.505], [5.81, 7.671, 19.266], [6.404, 8.68, 17.464], [7.609, 10.476, 21.36], [7.382, 1.792, 17.614]]}, "run_times": ["melt and quench of 2 cells with the learned potential PET-MAD, 64 runs (170 atoms): 1,964 to 9,350 s each on 4 vCPUs (AMD EPYC, Intel Xeon).", "r²SCAN relaxation, 128 runs (170 atoms): 116 to 1,309 s each on 16 vCPUs (AMD EPYC, Intel Xeon).", "HSE06 single point, 4 runs (170 atoms): 805 to 995 s each on 16 vCPUs (Intel Xeon)."]}